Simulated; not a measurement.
{"formula": "Li3P", "space_group": "P6_3/mmc", "property": "point defect", "of": {"defect": "C on P's site"}, "method": {"name": "HSE06 supercell at one k-point, with the atoms held where r²SCAN left them after a search in PBEsol, and corrected for its size", "program": "VASP 6.6.1, with our DFT code for the band gap and the permittivities, and pydefect 0.10.1 for the correction"}, "notes": ["Charges from +1 to −1 were calculated, in a supercell of 64 atoms whose images lie 10.5 Å apart. There, at one mean-value k-point, away from Γ, VASP relaxed nine defect structures with PBEsol, and then, with r²SCAN, the best at each charge that the defect held. A relaxation stops, often at its first step in the second functional, once it is predicted to gain under 4 meV more in the first or 8 meV in the second, and that gain is counted. One that runs out of steps may have up to 50 meV left. The size correction (after Kumagai and Oba) uses a static permittivity of 10.9 to 11.0 by axis.", "Each charge's spin was chosen at a k-point that splits degenerate levels, and in PBEsol unless another came close there, so a higher one may be the true one. Only the nearest neighbours are listed, so longer bonds may be left out."], "caution": "The crystal's structure or ground state is in some doubt; see the notes after the results.", "values": {"host_band_gap_eV": 1.3, "stable_charges": [1, 0, -1], "transition_levels": [{"charges": "+1/0", "above_valence_band_eV": 0.25, "below_conduction_band_eV": 1.05}, {"charges": "0/-1", "above_valence_band_eV": 0.89, "below_conduction_band_eV": 0.41}]}, "structure": {"cell": {"a": 4.229, "c": 7.557}, "sites": [["Li", "2b", 0, 0, 0.25], ["Li", "4f", "1/3", "2/3", 0.5843], ["P", "2c", "1/3", "2/3", 0.25]], "relaxed_in": "r²SCAN", "starting_structure": "a measured one from the Crystallography Open Database"}, "ground_state": {"method": "r²SCAN", "program": "our DFT code", "energy_above_hull_meV_per_atom": 0, "magnetic_order": "none"}, "notes_on_the_results": {"notes": ["VASP then ran HSE06 on three of the defect's structures and on the perfect cell, with the atoms held. Those are the states that were stable in r²SCAN or might become so, and the hybrid hasn't tested any other charge. The valence-band top is the perfect cell's highest level, moved by r²SCAN's step from its k-point to the true top, and the gap of 1.3 eV is HSE06's by our DFT code.", "As the Fermi level rises through the gap, the defect's charge goes from +1 to 0, then −1. (+1/0) lies 0.25 eV above the valence-band top and 1.05 eV below the conduction-band bottom. (0/−1) lies 0.89 eV above the valence-band top and 0.41 eV below the conduction-band bottom.", "Counting from the valence-band top, the study from r²SCAN's energies, in the same gap, has (+1/0) at 0.34 eV; (0/−1) at 0.99 eV.", "At a charge of −1, it has 11 Li at 2.16 to 2.73 Å, where P had 11 Li at 2.44 to 2.74 Å. At a charge of 0, with one unpaired electron and 65% of the atoms' spin on one C, it has 11 Li at 2.18 to 2.81 Å, where P had 11 Li at 2.44 to 2.74 Å. At a charge of +1, with two unpaired electrons and 65% of the atoms' spin on one C, it has 11 Li at 2.22 to 2.91 Å, where P had 11 Li at 2.44 to 2.74 Å.", "The remaining notes are on the crystal's structure and ground state.", "Learned potentials relaxed some other structures of this formula and put them higher, and DFT didn't calculate them, so one may still be lower.", "At its size, the gap in r²SCAN is typically 20 to 40% too narrow, by our tests, and can be under half the real one."], "on_the_method": {"known_error": "Only two deep acceptors' levels were checked, which were 0.06 and 0.13 eV deeper than measured."}}, "run_times": {"this_property": ["Our DFT code, r²SCAN single point (8 atoms, 108 k-points): 4 s on 4 vCPUs (Intel Xeon).", "Our DFT code, HSE06 single point with band energies (8 atoms, 196 k-points, bands at 2 k-points): 25 s on 16 vCPUs (Intel Xeon).", "Our DFT code, r²SCAN single point with band energies (8 atoms, 196 k-points, bands at 4 k-points): 6 s on 4 vCPUs (Intel Xeon).", "Our DFT code, r²SCAN DFPT Γ-point phonons, permittivity and Born charges with their ground state (8 atoms, 196 k-points, further k-points of its own for the field's response): 17 s on 16 vCPUs (Intel Xeon).", "pydefect, finite-size charge corrections, 11 runs: 2 to 3 s each on 4 vCPUs, summing to 24 s.", "Its runs, timed or not, include those on the perfect crystal, and the semilocal search for the defect's structures."]}}